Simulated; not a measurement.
{"material": "amorphous Si₅₆Al₄₄ oxynitride with 47% N", "family": "silicate glasses and oxynitrides", "design": {"base": "Si", "second": "Al", "second_percent": 44, "third": null, "third_percent": 0, "fourth": null, "fourth_percent": 0, "nitrogen": 47}, "nominal_atomic_percent": {"Al": 18.02, "N": 27.75, "O": 31.29, "Si": 22.94}, "method": "One cell of this glass, which learned potentials quenched from the melt and DFT then relaxed. One cell's values scatter about the glass's. Springs kept the hot anions from pairing. So fast a quench leaves more disorder than a real glass has, and the composition may really crystallise or unmix. VASP then calculated the cells in r²SCAN+rVV10 at one k-point, without spin. A cell counts as relaxed if no force is over 0.15 eV/Å. A learned potential proposes how the ions follow a strain or a field, and directions in which it slides are pinned. That can leave one cell's modulus a fifth too high. The moduli are Voigt's averages, an upper bound. Neighbours are counted within 1.32 times the cation's usual distance to its three nearest anions, and their means are over the cations. The mean bond length averages each kind of bond's median. The formation energy is from the elements' crystals and molecules, whose runs had their own cutoff and k-meshes, with no correction. The electrons' responses are plain r²SCAN's. The spectrum is of independent electrons on a finer mesh, with the empty bands raised by HSE06's shift. Tauc's line is fitted where α is 30,000 to 200,000 per cm, and no gap is given where it ends well below the cells' lowest transitions. The index is at 633 nm, from ε∞ in a finite field, with that spectrum's dispersion.", "check_against_measurements": {"summary": "Against measurements on dense films and bulk glasses of oxides and oxynitrides, this method's mean error, and its root-mean-square error in a change, were: density 1% low and 5% (45 cases); Young's modulus 18% low and 21% (29 cases); index 1% high and 3% (34 cases); dielectric constant κ 3% low and 37% (76 cases); Tauc gap 13% low and 23% (31 cases, and 1 with no value). Over amorphous materials of all sorts, they were 1% high and 2% for 50 bond lengths, and 1% high and 13% for 53 coordination numbers. No formation energy or thermal conductivity was compared.", "properties": {"density": {"bar": "met", "least_change_taken_as_resolved": "12%"}, "Young's modulus": {"bar": "missed, with an error in a change of 21% (23% among films), against a bar of 11% and 64% for predicting no change", "least_change_taken_as_resolved": "26%"}, "refractive index": {"bar": "missed, with an error in a change of 4.1% among films, against a bar of 3.5% and 19% for predicting no change", "least_change_taken_as_resolved": "7%"}, "dielectric constant κ": {"bar": "missed, with an error in a change of 37% (45% among films), against a bar of 15% and 90% for predicting no change", "least_change_taken_as_resolved": "57%"}, "Tauc gap": {"bar": "missed, with an error in a change of 23%, against a bar of 9% and 39% for predicting no change", "least_change_taken_as_resolved": "26%"}, "mean bond length": {"bar": "missed, with an error in a change of 2.7% among films, against a bar of 2% and 22% for predicting no change", "least_change_taken_as_resolved": "4%"}, "mean coordination number": {"bar": "missed, with an error in a change of 13% (15% among films), against a bar of 10% and 69% for predicting no change", "least_change_taken_as_resolved": "17%"}}}, "atoms_in_the_cell": {"Al": 18, "N": 28, "O": 31, "Si": 23}, "density_g_per_cm3": 2.838, "youngs_modulus_gpa": 169.618, "mean_coordination": 4.122, "mean_bond_length_angstrom": 1.76, "formation_energy_ev_per_atom": -2.099, "bulk_modulus_gpa": 111.069, "shear_modulus_gpa": 68.094, "failures": [], "structure_from_the_learned_potential": {"cubic_cell_side_angstrom": 10.593, "positions_angstrom": {"Al": [[3.754, 8.706, 7.472], [4.999, 7.173, 4.932], [8.534, 2.8, 2.56], [7.969, 10.24, 3.244], [8.006, 2.957, 5.488], [8.502, 7.235, 9.758], [1.757, 2.634, 5.941], [4.544, 0.136, 2.292], [8.709, 5.341, 4.739], [4.334, 2.28, 7.681], [8.528, 2.795, 9.942], [8.657, 5.42, 7.649], [2.614, 8.722, 4.816], [6.089, 7.183, 8.834], [5.652, 3.048, 1.017], [3.249, 2.439, 0.221], [9.855, 0.979, 0.981], [8.291, 10.295, 9.278]], "N": [[6.226, 0.389, 3.441], [6.57, 2.595, 10.056], [7.768, 10.343, 7.532], [6.723, 2.931, 2.411], [4.568, 1.187, 0.692], [9.11, 6.718, 0.834], [2.536, 9.946, 6.578], [6.868, 10.342, 10.501], [4.189, 3.927, 0.565], [5.476, 3.639, 7.532], [3.573, 7.168, 3.589], [4.834, 5.36, 5.145], [5.502, 8.661, 7.991], [5.284, 10.553, 6.1], [7.576, 4.781, 6.078], [0.977, 7.516, 10.256], [0.313, 10.059, 0.932], [3.791, 10.125, 4.129], [10.308, 8.124, 2.875], [1.85, 2.555, 1.472], [0.939, 1.6, 7.331], [5.025, 8.982, 1.703], [6.22, 2.763, 5.1], [8.905, 9.629, 4.751], [3.465, 2.009, 6.116], [9.585, 2.919, 1.027], [8.124, 4.024, 8.691], [5.617, 5.514, 9.463]], "O": [[9.946, 5.791, 6.093], [3.002, 2.387, 9.001], [4.141, 2.052, 3.139], [4.034, 6.638, 0.874], [3.064, 4.424, 3.155], [10.347, 9.943, 6.742], [0.823, 7.87, 5.333], [8.891, 0.948, 2.489], [5.283, 0.802, 8.507], [1.367, 6.75, 7.599], [1.937, 5.574, 5.163], [9.824, 5.993, 9.153], [6.138, 8.422, 4.558], [3.16, 8.084, 8.938], [1.12, 9.971, 8.942], [8.349, 6.501, 3.525], [9.182, 1.088, 9.887], [2.788, 5.54, 9.486], [7.774, 8.795, 2.065], [6.844, 7.758, 10.414], [3.706, 7.801, 5.976], [8.961, 3.67, 4.066], [2.421, 8.673, 1.792], [9.347, 8.895, 9.596], [7.729, 6.877, 8.183], [1.599, 3.948, 7.187], [0.721, 5.066, 0.863], [0.651, 3.16, 9.692], [8.867, 1.52, 5.832], [1.568, 2.531, 4.204], [1.16, 9.741, 3.832]], "Si": [[2.601, 2.88, 3.019], [6.414, 4.033, 8.892], [3.808, 7.783, 1.968], [6.086, 10.135, 7.523], [0.909, 6.364, 6.127], [0.594, 3.459, 0.724], [8.898, 10.559, 6.244], [5.801, 1.003, 10.119], [6.489, 8.963, 0.859], [8.87, 7.42, 2.311], [2.089, 6.935, 9.057], [10.512, 6.212, 0.055], [3.326, 5.546, 4.266], [0.944, 9.15, 2.218], [5.834, 2.164, 3.618], [5.481, 9.89, 4.57], [1.12, 10.546, 7.412], [5.867, 4.222, 5.953], [3.643, 0.42, 5.725], [0.365, 9.113, 10.076], [10.386, 8.863, 4.427], [1.483, 2.825, 8.351], [4.175, 5.393, 10.399]]}}, "structure_relaxed_by_dft": {"cubic_cell_side_angstrom": 10.572, "positions_angstrom": {"Al": [[3.747, 8.687, 7.461], [4.988, 7.148, 4.934], [8.517, 2.803, 2.561], [7.958, 10.221, 3.234], [7.995, 2.955, 5.482], [8.496, 7.223, 9.735], [1.746, 2.629, 5.923], [4.516, 0.142, 2.29], [8.681, 5.336, 4.742], [4.313, 2.268, 7.66], [8.514, 2.793, 9.922], [8.652, 5.41, 7.635], [2.618, 8.683, 4.794], [6.082, 7.163, 8.82], [5.63, 3.034, 1.015], [3.233, 2.431, 0.211], [9.836, 0.986, 0.985], [8.285, 10.281, 9.263]], "N": [[6.22, 0.387, 3.424], [6.557, 2.585, 10.033], [7.764, 10.328, 7.52], [6.708, 2.925, 2.403], [4.56, 1.189, 0.687], [9.084, 6.693, 0.838], [2.538, 9.928, 6.567], [6.857, 10.323, 10.478], [4.17, 3.914, 0.571], [5.45, 3.633, 7.519], [3.556, 7.159, 3.584], [4.819, 5.337, 5.114], [5.499, 8.641, 7.971], [5.29, 10.534, 6.074], [7.552, 4.77, 6.073], [0.978, 7.503, 10.246], [0.319, 10.051, 0.934], [3.785, 10.103, 4.113], [10.28, 8.124, 2.875], [1.838, 2.528, 1.464], [0.925, 1.602, 7.314], [5.009, 8.975, 1.692], [6.209, 2.75, 5.094], [8.866, 9.6, 4.744], [3.455, 2.009, 6.088], [9.556, 2.928, 1.026], [8.111, 4.014, 8.669], [5.609, 5.497, 9.453]], "O": [[9.928, 5.771, 6.094], [2.986, 2.387, 8.973], [4.131, 2.042, 3.125], [4.031, 6.623, 0.877], [3.043, 4.411, 3.133], [10.344, 9.909, 6.696], [0.833, 7.841, 5.318], [8.878, 0.955, 2.494], [5.267, 0.802, 8.481], [1.373, 6.755, 7.587], [1.928, 5.555, 5.142], [9.817, 5.969, 9.143], [6.122, 8.39, 4.54], [3.169, 8.072, 8.937], [1.119, 9.951, 8.92], [8.322, 6.495, 3.53], [9.173, 1.093, 9.869], [2.78, 5.525, 9.468], [7.76, 8.778, 2.055], [6.836, 7.737, 10.396], [3.7, 7.778, 5.973], [8.945, 3.674, 4.061], [2.413, 8.663, 1.796], [9.332, 8.879, 9.58], [7.724, 6.866, 8.167], [1.583, 3.956, 7.162], [0.736, 5.057, 0.882], [0.644, 3.164, 9.672], [8.856, 1.517, 5.807], [1.551, 2.524, 4.19], [1.156, 9.731, 3.842]], "Si": [[2.591, 2.863, 3.005], [6.402, 4.024, 8.872], [3.801, 7.774, 1.964], [6.084, 10.11, 7.496], [0.915, 6.339, 6.124], [0.586, 3.452, 0.729], [8.885, 10.535, 6.227], [5.785, 0.997, 10.093], [6.474, 8.947, 0.853], [8.849, 7.404, 2.311], [2.089, 6.927, 9.051], [10.494, 6.197, 0.07], [3.314, 5.531, 4.242], [0.938, 9.141, 2.223], [5.831, 2.154, 3.611], [5.476, 9.863, 4.546], [1.124, 10.527, 7.39], [5.849, 4.21, 5.944], [3.643, 0.419, 5.707], [0.372, 9.099, 10.062], [10.362, 8.85, 4.439], [1.464, 2.829, 8.327], [4.168, 5.376, 10.384]]}}, "run_times": ["melt and quench on the learned potential PET-MAD-S 1.6 (with VASP's single points, to correct its pressure), 6 runs (100 to 105 atoms): 6,186 to 6,363 s each on 4 vCPUs (AMD EPYC).", "r²SCAN+rVV10 relaxation in VASP, 6 runs (100 to 105 atoms): 227 to 292 s each on 16 vCPUs (AMD EPYC, Intel Xeon).", "r²SCAN response to a field in VASP, 4 runs (100 to 105 atoms): 391 to 761 s each on 16 vCPUs (AMD EPYC, Intel Xeon).", "r²SCAN+rVV10 force constants in VASP, 4 runs (100 to 105 atoms): 322 to 791 s each on 16 vCPUs (AMD EPYC).", "r²SCAN+rVV10 elastic constants in VASP, 6 runs (100 to 105 atoms): 452 to 882 s each on 16 vCPUs (AMD EPYC, Intel Xeon).", "HSE06 levels in VASP, 4 runs (100 to 105 atoms): 103 to 119 s each on 16 vCPUs (AMD EPYC, Intel Xeon).", "r²SCAN optical spectrum in VASP, 4 runs (100 to 105 atoms): 407 to 554 s each on 16 vCPUs (AMD EPYC, Intel Xeon)."]}